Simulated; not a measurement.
{"formula": "Sr2InSbSe5", "space_group": "Cmc2_1", "property": "large polarons", "method": {"name": "r²SCAN+rVV10, by Fröhlich's model and Feynman's solution of it, from the band masses, the Born charges and the vibrations at Γ, with the response to a field in r²SCAN", "program": "dft", "known_error": "In our tests on six simple semiconductors and halides, the electrons' coupling lay within 20% of the value that follows from measurements in five (listed by Devreese, arXiv:cond-mat/0004497) and was half of it in CuCl (whose measured phonon we took from memory), and holes, edges of d or f bands and compounds of Pb, Bi or Po weren't tested."}, "notes": ["The values leave out spin–orbit coupling.", "The remaining notes are on the crystal's structure and ground state.", "Without spin–orbit coupling, a narrow gap in r²SCAN+rVV10 of a compound of Sb, Te, Hg or Tl can be too wide as well as too narrow."], "caution": "Some of these results are doubtful; see the notes after them.", "values": {"electron_frohlich_coupling": null, "electron_polaron_binding_meV": null, "electron_polaron_mass_m_e": null, "hole_frohlich_coupling": null, "hole_polaron_binding_meV": null, "hole_polaron_mass_m_e": null, "mean_longitudinal_polar_phonon_meV": null}, "structure": {"cell": {"a": 4.192, "b": 18.493, "c": 12.849}, "sites": [["Sr", "4a", 0, 0.1113, 0], ["Sr", "4a", 0, 0.1285, 0.3738], ["In", "4a", 0, 0.4405, 0.2381], ["Sb", "4a", 0, 0.2181, 0.6616], ["Se", "4a", 0, 0.0445, 0.621], ["Se", "4a", 0, 0.2807, 0.0143], ["Se", "4a", 0, 0.3099, 0.3237], ["Se", "4a", 0, 0.3593, 0.6838], ["Se", "4a", 0, 0.4949, 0.9125]], "relaxed_in": "r²SCAN+rVV10", "starting_structure": "a calculated one from the Alexandria database"}, "ground_state": {"method": "r²SCAN+rVV10", "program": "dft", "energy_above_hull_meV_per_atom": 7, "magnetic_order": "none"}, "notes_on_the_results": {"notes": ["A vibration at Γ is too near zero to tell whether the crystal would distort. It lies at 16i cm⁻¹, and its kinetic energy is 52% Se and 48% Sb. The model can't be solved with that vibration. ε∞, which doesn't depend on the vibrations, is 8.11."]}, "run_times": {"this_property": ["r²SCAN+rVV10 finite-difference Γ-point phonons with their ground state (18 atoms, 40 k-points): 6.6 min on 16 vCPUs (Intel Xeon).", "r²SCAN DFPT permittivity and Born charges with their ground state (18 atoms, 40 k-points, further k-points of its own for the field's response): 2.9 min on 16 vCPUs (Intel Xeon).", "r²SCAN+rVV10 single point with band energies, 2 runs (18 atoms, 20 k-points): 16 s (bands at 56 k-points) and 52 s (bands at 98 k-points) on 16 vCPUs.", "r²SCAN+rVV10 single point with band energies, 3 runs (18 atoms, 20 k-points, bands at 8 k-points): 31 to 44 s each on 4 vCPUs (Intel Xeon), summing to 2.0 min.", "Together these used 3.0 vCPU-hours."]}}